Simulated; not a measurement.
{"title": "Selective deposition: MoCl₅ [molybdenum pentachloride] on a layer of the inhibitor AcOH [acetic acid] on bare Pt(111)", "layer": {"each_molecule_binds_by": "AcOH → C₂H₃O₂* + ½ H₂", "molecules_in_the_full_cell": 12, "molecules_per_nm2": 7.2, "note": "The layer is taken as given here, whether or not it would form and last at a process's temperature."}, "notation": "A star marks what is bound to the surface, and an inhibitor's group is written as its formula in square brackets.", "series": [{"series": "Selective deposition: MoCl₅ [molybdenum pentachloride] on a layer of AcOH [acetic acid] on each surface", "what_changes": "the surface"}, {"series": "Selective deposition: each precursor on a layer of AcOH [acetic acid] on bare Pt(111)", "what_changes": "the precursor"}, {"series": "Selective deposition: MoCl₅ [molybdenum pentachloride] on a layer of each inhibitor on bare Pt(111)", "what_changes": "the inhibitor"}], "method": {"slab": "The slab was cut from the bulk crystal, with 4 atomic layers. The lowest 2 are held at the bulk's places. Its pattern was then repeated in a wider cell. Learned potentials proposed the layer's packing. For this record DFT relaxed all but the 50 held atoms of the slab's 184 (Pt₁₀₀C₂₄H₃₆O₂₄), in a periodic cell of 13.88 by 13.88 Å at 120° (1.67 nm²) that is 30 Å high. Those atoms and that height are the full layer's.", "dft": "Plane-wave PAW DFT, with a cutoff of 570 eV (around which the plane waves fade out), a 2×2 mesh of k-points shifted from Γ by 0.5 and 0.5 of a step, Gaussian smearing of 0.2 eV and a dipole correction. Each gas is one molecule in a box, at the same cutoff. Structures were converged on r²SCAN+rVV10's own forces, to 0.05 eV/Å, or at worst 0.1, unless a doubt says otherwise, by our optimiser, in which a learned potential only chooses the next point. Each energy is then a single point with a search for lower electronic states, magnetic ones included. The values in optB88-vdW and rev-vdW-DF2 are such single points on r²SCAN+rVV10's structures, and not those methods' own minima or saddles.", "search": "The structures were proposed by the potential PET-MAD (PET-MAD-S 1.6, learned from r²SCAN without spin), with D3(BJ) added. For binding, the whole precursor was dropped on the layer from up to 30 starts, and the lowest were briefly annealed with the layer. A reaction's own start counts as bound too, unless the potential's way in to it has a hump that would hinder it. A lower start behind such a hump is noted, or listed as a reaction if it binds by over 1.8 eV. Each search's energies count from the lowest, in DFT, of a few forms of the layer alone, among them any lower one that it had itself made. These reactions were searched, unless a note says otherwise: the sort that is fastest on the clean face and up to two others, at the roomiest places that the layer leaves, and the likeliest of a few sorts of attack on the inhibitor. For each, the precursor was lowered into the layer from up to 30 starts, held with its bonds half made, and annealed. The lowest structures were climbed to saddles, or scanned along those bonds. Where the top was low, the precursor was also drawn back out by stages, to look for a higher point on its way in. DFT then converged the best path's top and its products, but didn't follow the path between them. A saddle has a negative curvature in DFT along the reacting bonds, and may have soft unstable motions besides. Where none was reached, the top is a structure that springs held, without the springs' energy, which can lie above or below the true saddle. Where the way in has a top too, the values are for the one whose free energy at 500 K is estimated to be higher, and each rate takes whichever is higher by its own method and temperature. One search or more was repeated with springs that keep the face's reacting atoms or the attacked inhibitor in place, as its first path had strayed. That can also bar a real path, such as one that pulls an atom out of the face. Where DFT's top came out low enough for the way in to matter, that way was searched again, and its hump is given if DFT has it over 0.1 eV above the top. A second learned potential also annealed some of the best structures, and its structure is used where DFT found that clearly lower. A lower pose or path, or another reaction altogether, may exist.", "states": "All of these are r²SCAN+rVV10's, unless a key names another method. An atom's number is its place in the cell, and a bonded neighbour is any atom within about 1.3 times the sum of the covalent radii, which at a saddle can be a mere contact. Energies count from the surface before the step, with any arriving gas far away. Atoms' moments are Hirshfeld's. The dipole is the whole cell's, and is positive where its positive end is on top. The room above a site is the mean distance to the inhibitors' nearest heavy atom from points 1.5, 3 and 4.5 Å above it, each counted up to 6 Å. Positions are those of the precursor and the atoms that hold it, with the vacuum along +z.", "rates": "Rates are by transition-state theory, from each named method's energies on r²SCAN+rVV10's structures, with a value for each temperature. The spread is the range of the methods' logarithms. rev-vdW-DF2 and optB88-vdW are close kin, so their agreement shows little. Gases are ideal, with their translation, rigid rotation, symmetry number and spin. Vibrations from the clean face are r²SCAN+rVV10's harmonic ones for the same sort of state without the inhibitor, so they leave out any entropy that crowding takes. Estimated vibrations come from a rule of ours, which turns a gas's rigid motions into soft vibrations and is fitted to calculated ones, so their prefactors are only typical ones. On 919 calculated states, most of them outside that fit, it misses the free energy's thermal part by 12% on average (about 13-fold in a rate at 280 °C), and by far more with bulky ligands, so it's shifted to match a like calculated state where there is one. Every site is taken to cover 0.2 nm², to match the calculated one, to ignore its neighbours and to trap each molecule that strikes it while it's empty. Desorption follows from that by detailed balance. “At once” marks a constant over kT/h, about 10¹³ s⁻¹, where this theory fails and no spread is given. A reaction's rate is how fast an unreacted site is converted for good, if that were its only reaction. A product can fall back until its by-product leaves, or until a further step uses it up, which is assumed to take a second. Only the time that a site spends unreacted is counted, so a rate can exceed that step's. The rate includes the wait for a molecule, so it can't exceed the collisions, and methods that all reach that limit may still differ on the barrier. Tunnelling, other conformers and a weakly bound molecule's free gliding are left out, so the spread isn't the whole error. These are single steps on an ideal face, and not rates of growth."}, "known_errors": ["This method's transition states missed our check against measurements: r²SCAN+rVV10 put 18 of 19, mostly of small molecules on silicon and metals, lower against the gas than experiments do, and was off by 0.38 eV on average (76% of their mean size, or 3.7 decades in a rate at 250 °C), and rev-vdW-DF2 by 0.30 eV (59%). A second check judged r²SCAN+rVV10's mean errors by pass marks that we fixed beforehand. Its measurements are mostly of small molecules, and its desorptions mostly of weakly bound ones, near 200 K. The 55 free-energy barriers to desorption from metals were 22% off, mostly too high, which passes, but is no better than guessing one value for all (rev-vdW-DF2 was 30% off, mostly too low, and misses). Without Au and Ag r²SCAN+rVV10's error is 32%, which would miss. The 31 on bare oxides and graphite were 18% off, which passes (rev-vdW-DF2 was 29% off, and misses). The 20 prefactors of desorption were 1.5 decades off, mostly too high, which only just passes, but is no better than guessing one value for all. The 16 free-energy barriers to a first reaction on metals were 26% off, mostly too low, which misses (rev-vdW-DF2 was 26% off, mostly too low, and misses). The 14 free-energy barriers to a layer's decomposition on metals were 51% off, mostly too high, which misses, and is no better than guessing one value for all (rev-vdW-DF2 was 50% off, and misses). The worst was four times too high, in a perfect layer that left its fragments no free site, and 3 more layers gave no value. The 10 chances that a precursor reacts at a collision were 4.2 decades off, too high in 8, which misses, and is no better than guessing one value for all (rev-vdW-DF2 was 4.0 decades off, too high in 8, and misses). About half of those references are our estimates from the dose that saturates a face, whereas the calculation is for its best site. The 12 chances that H₂ or CH₄ reacts at a collision with a metal were 1.6 decades off, too high in 12, which passes (rev-vdW-DF2 was 1.0 decades off, too high in 10, and passes). The 43 full layers' densities were 27% off, which misses. On metals the outcome was right for 42 of 43 molecules that react on heating, and 18 of 27 that leave whole, which misses. Another 5 of its slowest cases hadn't ended. No rate was checked for a precursor of Mo, Ru or Hf, on a native oxide, or for any precursor on a layer.", "The layer is one packing in a small periodic cell, on an ideal slab, and a missing molecule repeats in every cell. A real layer has a range of gaps, and boundaries and dirt, and can spread aside to make room. A co-reactant can also change it, as by hydrolysing a silane's remaining ligands. So these numbers don't say whether a real film grows. No barrier in a layer has been checked against a measurement.", "Forty cases on layers were searched again, from another seed and with twice the effort. In r²SCAN+rVV10, 76 bound states moved by 0.06 eV on average (5% of the binding), and three were lower by 0.2 to 0.9 eV. 126 reactions' tops moved by 0.15 eV (13% of their mean distance from the gas's level): 12 were lower by 0.2 to 1.3 eV, and 14 higher by 0.2 to 1.0. So the fastest rate at 250 °C moved over a hundredfold on 17 of 75 faces. Both searches share their potentials and their rules for sites, and can miss the same path.", "Outside the rates, energies are electronic ones, extrapolated to no smearing, with no zero-point, thermal or entropy terms and no spin–orbit coupling. They hold for this slab and coverage, and the slab's size wasn't varied for this case.", "These are calculated steps on ideal slabs, and no forecast of whether or where a film grows, even where the methods agree. A rule that we built on such steps called 22 of 50 published cases of selective deposition rightly (44%), where always saying “no selectivity” gets 25."], "on_the_full_layer": {"the_layer_alone": {"room_above_the_roomiest_site_Å": 2.3, "work_function_eV": 3.22, "dipole_e_Å": 2.46}, "binding": {"doubts": ["Some of these results are doubtful; see the notes after them."], "value": {"quantity": "adsorption energy of the whole precursor, which is negative where it binds", "eV": {"r²SCAN+rVV10": -1.54, "optB88-vdW": -1.36, "rev-vdW-DF2": -1.17}, "agreement": "The slab's 3 methods with dispersion agree on the sign, and span 0.37 eV, or 24% of r²SCAN+rVV10's value."}, "held_by": "the charge that it has traded with the surface, with no bond or hydrogen bond, going by distances", "shortest_distances_Å": {"its Cl to an inhibitor's H": 2.67}, "height_of_its_Mo_above_the_undisturbed_layer's_highest_heavy_atom_Å": 3.5, "bader_charge_of_the_bound_molecule_e": -0.72, "notes_on_the_results": {"doubts": ["The bound precursor is partly or wholly an ion, with no bond to the face or the layer. Such ions repel, so this binding holds only for about one to a cell, and doesn't show that they would fill the sites. No hybrid checked that transfer of charge, which semilocal functionals tend to overstate."]}}, "reactions": [{"sort": "scission of its Mo–Cl bond", "equation": "MoCl₅ → MoCl₄* + Cl*"}, {"sort": "an attack at the O that anchors the inhibitor, with a ligand going to the face's Pt", "equation": "[C₂H₃O₂]* + MoCl₅ → Cl* + [C₂H₃O₂]MoCl₄*"}], "note_on_the_rates": "They have each molecule wait as the bound ion, whose coverage isn't known. For the gas meeting an empty site, which is an upper limit, the fastest has a log10 rate of -12.4 per site per second at 250 °C in r²SCAN+rVV10.", "rates": {"celsius": [250, 400, 550], "gas_pressure_Pa": 10, "log10_collisions_with_a_site_per_second": [4.1, 4.1, 4.0], "the_whole_molecule": {"vibrations": "estimated", "entropy_of_adsorption_J_per_mol_K_at_400_C_and_1_bar": -172, "desorption": {"log10_prefactor_per_second_at_400_C": 16.8, "arrhenius_activation_energy_eV_at_400_C": {"r²SCAN+rVV10": 1.4, "rev-vdW-DF2": 1.03, "optB88-vdW": 1.21}, "log10_rate_constant_per_second": {"r²SCAN+rVV10": [3.4, 6.4, 8.3], "rev-vdW-DF2": [6.9, 9.2, 10.6], "optB88-vdW": [5.2, 7.8, 9.4], "spread": [3.5, 2.8, 2.3]}}, "log10_share_of_sites_taken_if_it_did_not_react": {"r²SCAN+rVV10": [-0.1, -2.3, -4.2], "rev-vdW-DF2": [-2.8, -5.1, -6.5], "optB88-vdW": [-1.1, -3.7, -5.4], "spread": [2.7, 2.8, 2.3]}}, "reactions": [{"equation": "MoCl₅ → MoCl₄* + Cl*"}, {"equation": "[C₂H₃O₂]* + MoCl₅ → Cl* + [C₂H₃O₂]MoCl₄*, where the inhibitor's group is in square brackets", "vibrations": "estimated", "over_its_transition_state_from_the_bound_molecule": {"log10_prefactor_per_second_at_400_C": 11.9, "arrhenius_activation_energy_eV_at_400_C": {"r²SCAN+rVV10": 2.94, "rev-vdW-DF2": 2.78, "optB88-vdW": 2.67}, "log10_rate_constant_per_second": {"r²SCAN+rVV10": [-16.5, -10.1, -6.1], "rev-vdW-DF2": [-14.9, -8.9, -5.1], "optB88-vdW": [-13.8, -8.1, -4.5], "spread": [2.7, 2.0, 1.6]}}, "log10_reverse_rate_constant_per_second": {"r²SCAN+rVV10": [-12.2, -6.7, -3.2], "rev-vdW-DF2": [-14.8, -8.7, -4.8], "optB88-vdW": [-13.3, -7.5, -3.9], "spread": [2.6, 2.0, 1.6]}, "log10_chance_that_a_colliding_molecule_reacts_before_it_leaves": {"r²SCAN+rVV10": [-19.8, -16.5, -14.4], "rev-vdW-DF2": [-21.8, -18.1, -15.7], "optB88-vdW": [-19.0, -15.9, -13.9], "spread": [2.8, 2.2, 1.8]}, "log10_rate_per_site_per_second_if_it_were_the_only_reaction": {"r²SCAN+rVV10": [-16.5, -12.5, -10.4], "rev-vdW-DF2": [-17.7, -14.0, -11.6], "optB88-vdW": [-14.9, -11.8, -9.8], "spread": [2.8, 2.2, 1.8]}}]}}, "on_the_layer_with_one_molecule_missing": {"the_layer_alone": {"room_above_the_roomiest_site_Å": 3.1, "work_function_eV": 3.29, "dipole_e_Å": 2.39}, "binding": {"doubts": ["Some of these results are doubtful; see the notes after them."], "value": {"quantity": "adsorption energy of the whole precursor, which is negative where it binds", "eV": {"r²SCAN+rVV10": -1.64, "optB88-vdW": -1.46, "rev-vdW-DF2": -1.26}, "agreement": "The slab's 3 methods with dispersion agree on the sign, and span 0.38 eV, or 23% of r²SCAN+rVV10's value."}, "held_by": "the charge that it has traded with the surface, with no bond or hydrogen bond, going by distances", "shortest_distances_Å": {"its Cl to an inhibitor's H": 2.61}, "height_of_its_Mo_above_the_undisturbed_layer's_highest_heavy_atom_Å": 3.0, "bader_charge_of_the_bound_molecule_e": -0.74, "notes_on_the_results": {"doubts": ["The bound precursor is partly or wholly an ion, with no bond to the face or the layer. Such ions repel, so this binding holds only for about one to a cell, and doesn't show that they would fill the sites. No hybrid checked that transfer of charge, which semilocal functionals tend to overstate."]}}, "reactions": [{"sort": "scission of its Mo–Cl bond", "equation": "MoCl₅ → MoCl₄* + Cl*", "outcome": "DFT converged a saddle, which in the learned potential leads from the whole precursor to the products.", "doubts": ["Some of these results are doubtful; see the notes after them."], "values": [{"quantity": "energy of the saddle, from the layer and the gas apart", "eV": {"r²SCAN+rVV10": -0.22, "optB88-vdW": 0.22, "rev-vdW-DF2": 0.46}, "agreement": "The slab's 3 methods with dispersion disagree on the sign, and span 0.68 eV, or 309% of r²SCAN+rVV10's value."}, {"quantity": "barrier, from the bound precursor to the saddle", "eV": {"r²SCAN+rVV10": 1.41, "optB88-vdW": 1.68, "rev-vdW-DF2": 1.72}, "agreement": "The slab's 3 methods with dispersion span 0.31 eV, or 22% of r²SCAN+rVV10's value."}, {"quantity": "that top less the same reaction's on the clean face, each from its own reactants apart, in its own cell and at its own best site, which needn't be the same one", "eV": {"r²SCAN+rVV10": 2.88, "optB88-vdW": 2.56, "rev-vdW-DF2": 2.82}, "agreement": "The slab's 3 methods with dispersion agree on the sign, and span 0.32 eV, or 11% of r²SCAN+rVV10's value."}, {"quantity": "reaction energy with all the products on the surface, from the layer and the gas apart", "eV": {"r²SCAN+rVV10": -0.25, "optB88-vdW": 0.18, "rev-vdW-DF2": 0.43}, "agreement": "The slab's 3 methods with dispersion disagree on the sign, and span 0.68 eV, or 272% of r²SCAN+rVV10's value."}], "states": [{"state": "the reaction's top", "energy_eV": -0.22, "lengths_Å": {"Mo178–Cl179": 3.19, "Cl179–Pt76": 2.28}, "height_of_its_Mo_above_the_undisturbed_layer's_highest_heavy_atom_Å": 0.1, "bonded_neighbours_Å": {"Pt76": "Cl179 2.28, 9 Pt at 2.75 to 2.86", "Mo178": "O173 2.07, O159 2.09, Cl182 2.34, Cl183 2.34, Cl180 2.38, Cl181 2.51", "Cl179": "Pt76 2.28"}, "bader_charges_e": {"Pt76": 0.17, "Mo178": 2.06, "Cl179": -0.37}, "moments_muB": {"cell": 1.47, "Pt76": -0.01, "Mo178": 1.66, "Cl179": -0.01}, "work_function_eV": 4.85, "dipole_e_Å": 0.95}, {"state": "the products on the surface", "energy_eV": -0.25, "lengths_Å": {"Mo178–Cl179": 3.51, "Cl179–Pt76": 2.26}, "height_of_its_Mo_above_the_undisturbed_layer's_highest_heavy_atom_Å": 0.2, "bonded_neighbours_Å": {"Pt76": "Cl179 2.26, 9 Pt at 2.74 to 2.83", "Mo178": "O173 2.04, O159 2.09, Cl182 2.32, Cl183 2.33, Cl180 2.37, Cl181 2.53", "Cl179": "Pt76 2.26"}, "bader_charges_e": {"Pt76": 0.17, "Mo178": 2.07, "Cl179": -0.36}, "moments_muB": {"cell": 1.28, "Pt76": 0.0, "Mo178": 1.66, "Cl179": 0.0}, "work_function_eV": 4.82, "dipole_e_Å": 0.97}], "notes_on_the_results": {"doubts": ["The search moved inhibitors by up to 2.3 Å across the face, and the energies include that. No barrier to those moves was calculated, so the layer may block more than this shows."]}}, {"sort": "an attack at the O that anchors the inhibitor, with a ligand going to the face's Pt", "equation": "[C₂H₃O₂]* + MoCl₅ → Cl* + [C₂H₃O₂]MoCl₄*", "outcome": "DFT converged a saddle, which in the learned potential leads from the whole precursor to the products. On the way in between the inhibitors, the potential found no hump that lay above both its own top of the reaction and a level 1.1 eV under the gas.", "doubts": ["Some of these results are doubtful; see the notes after them."], "values": [{"quantity": "energy of the saddle, from the layer and the gas apart", "eV": {"r²SCAN+rVV10": -0.48, "optB88-vdW": -0.61, "rev-vdW-DF2": -0.31}, "agreement": "The slab's 3 methods with dispersion agree on the sign, and span 0.30 eV, or 62% of r²SCAN+rVV10's value."}, {"quantity": "barrier, from the bound precursor to the saddle", "eV": {"r²SCAN+rVV10": 1.16, "optB88-vdW": 0.85, "rev-vdW-DF2": 0.95}, "agreement": "The slab's 3 methods with dispersion span 0.31 eV, or 27% of r²SCAN+rVV10's value."}, {"quantity": "reaction energy with all the products on the surface, from the layer and the gas apart", "eV": {"r²SCAN+rVV10": -1.69, "optB88-vdW": -1.63, "rev-vdW-DF2": -1.47}, "agreement": "The slab's 3 methods with dispersion agree on the sign, and span 0.22 eV, or 13% of r²SCAN+rVV10's value."}], "states": [{"state": "the reaction's top", "energy_eV": -0.48, "lengths_Å": {"Mo178–O166": 1.93, "Mo178–Cl179": 2.42, "Cl179–Pt97": 2.99}, "height_of_its_Mo_above_the_undisturbed_layer's_highest_heavy_atom_Å": 0.9, "bonded_neighbours_Å": {"Pt97": "9 Pt at 2.70 to 2.87", "O166": "C165 1.34, Mo178 1.93", "Mo178": "O166 1.93, Cl180 2.34, Cl183 2.35, Cl182 2.36, Cl181 2.37, Cl179 2.42", "Cl179": "Mo178 2.42"}, "bader_charges_e": {"Pt97": 0.06, "O166": -1.13, "Mo178": 2.15, "Cl179": -0.5}, "moments_muB": {"cell": 0.5, "Pt97": -0.03, "O166": 0.01, "Mo178": 1.0, "Cl179": 0.01}, "work_function_eV": 5.06, "dipole_e_Å": 0.75}, {"state": "the products on the surface", "energy_eV": -1.69, "lengths_Å": {"Mo178–O166": 2.14, "Mo178–Cl179": 5.89, "Cl179–Pt97": 2.55}, "height_of_its_Mo_above_the_undisturbed_layer's_highest_heavy_atom_Å": 2.8, "bonded_neighbours_Å": {"Pt97": "Cl179 2.55, 9 Pt at 2.75 to 2.80", "O166": "C165 1.27, Mo178 2.14", "Mo178": "O166 2.14, O167 2.14, Cl182 2.27, Cl183 2.27, Cl181 2.33, Cl180 2.41, C165 2.52", "Cl179": "Pt99 2.48, Pt97 2.55"}, "bader_charges_e": {"Pt97": 0.09, "O166": -1.19, "Mo178": 2.09, "Cl179": -0.38}, "moments_muB": {"cell": 1.7, "Pt97": 0.0, "O166": 0.0, "Mo178": 1.36, "Cl179": 0.0}, "work_function_eV": 5.46, "dipole_e_Å": 0.38}], "positions_Å": {"the reaction's top": "Pt97 0.04 1.57 12.87; C165 2.06 -0.85 17.76; O166 2.11 0.49 17.81; Mo178 0.86 1.97 17.87; Cl179 0.04 1.01 15.80; Cl180 1.38 3.73 16.43; Cl181 -0.60 0.43 18.93; Cl182 2.48 2.70 19.43; Cl183 -0.51 3.51 18.99"}, "notes_on_the_results": {"doubts": ["Its product has a MoC₂H₃O₂Cl₄ with no bond to the face or the layer. Whether that would stay wasn't calculated."]}}], "note_on_the_rates": "They have each molecule wait as the bound ion, whose coverage isn't known. For the gas meeting an empty site, which is an upper limit, the fastest has a log10 rate of 1.6 per site per second at 250 °C in r²SCAN+rVV10.", "rates": {"celsius": [250, 400, 550], "gas_pressure_Pa": 10, "log10_collisions_with_a_site_per_second": [4.1, 4.1, 4.0], "the_whole_molecule": {"vibrations": "estimated", "entropy_of_adsorption_J_per_mol_K_at_400_C_and_1_bar": -172, "desorption": {"log10_prefactor_per_second_at_400_C": 16.8, "arrhenius_activation_energy_eV_at_400_C": {"r²SCAN+rVV10": 1.49, "rev-vdW-DF2": 1.11, "optB88-vdW": 1.32}, "log10_rate_constant_per_second": {"r²SCAN+rVV10": [2.4, 5.7, 7.7], "rev-vdW-DF2": [6.1, 8.5, 10.0], "optB88-vdW": [4.1, 7.0, 8.8], "spread": [3.7, 2.8, 2.3]}}, "log10_share_of_sites_taken_if_it_did_not_react": {"r²SCAN+rVV10": [0.0, -1.6, -3.6], "rev-vdW-DF2": [-1.9, -4.4, -6.0], "optB88-vdW": [-0.3, -2.9, -4.7], "spread": [1.9, 2.8, 2.4]}}, "reactions": [{"equation": "MoCl₅ → MoCl₄* + Cl*", "note": "By r²SCAN+rVV10 at 250 °C its product mostly falls back, so its rate rests on the assumed further step, and would be higher if that is quicker, as when its parts move apart on the metal or one of them desorbs.", "vibrations": "from the clean face and estimated", "over_its_transition_state_from_the_bound_molecule": {"log10_prefactor_per_second_at_400_C": 11.9, "log10_rate_constant_per_second": {"r²SCAN+rVV10": [-1.7, 1.3, 3.3], "rev-vdW-DF2": [-4.7, -1.0, 1.4], "optB88-vdW": [-4.2, -0.6, 1.6], "spread": [3.0, 2.3, 1.9]}}, "log10_rate_per_site_per_second_if_it_were_the_only_reaction": {"r²SCAN+rVV10": [-14.0, -12.6, -12.7], "rev-vdW-DF2": [-18.8, -17.7, -16.9], "optB88-vdW": [-16.6, -15.8, -15.3], "spread": [4.8, 5.1, 4.2]}}, {"equation": "[C₂H₃O₂]* + MoCl₅ → Cl* + [C₂H₃O₂]MoCl₄*, where the inhibitor's group is in square brackets", "note": "By r²SCAN+rVV10 at 250 °C its product mostly falls back, so its rate rests on the assumed further step, and would be higher if that is quicker.", "vibrations": "estimated", "over_its_transition_state_from_the_bound_molecule": {"log10_prefactor_per_second_at_400_C": 11.9, "arrhenius_activation_energy_eV_at_400_C": {"r²SCAN+rVV10": 1.16, "rev-vdW-DF2": 0.95, "optB88-vdW": 0.85}, "log10_rate_constant_per_second": {"r²SCAN+rVV10": [0.7, 3.2, 4.8], "rev-vdW-DF2": [2.8, 4.8, 6.1], "optB88-vdW": [3.7, 5.5, 6.7], "spread": [3.0, 2.3, 1.9]}}, "log10_reverse_rate_constant_per_second": {"r²SCAN+rVV10": [0.8, 3.4, 5.1], "rev-vdW-DF2": [1.3, 3.8, 5.4], "optB88-vdW": [2.7, 4.9, 6.3], "spread": [1.9, 1.5, 1.2]}, "log10_rate_of_first_reaching_its_product_per_site_per_second": {"r²SCAN+rVV10": [0.7, 1.6, 1.2], "rev-vdW-DF2": [0.8, 0.4, 0.1], "optB88-vdW": [3.4, 2.6, 2.0], "spread": [2.7, 2.2, 1.9]}, "log10_rate_per_site_per_second_if_it_were_the_only_reaction": {"r²SCAN+rVV10": [-0.2, -1.8, -3.9], "rev-vdW-DF2": [-0.5, -3.5, -5.3], "optB88-vdW": [0.7, -2.2, -4.3], "spread": [1.2, 1.7, 1.4]}}]}}, "run_times": ["annealing of the layer with the learned potential PET-MAD and D3(BJ), 2 runs (177 to 184 atoms): 490 to 640 s each on 16 vCPUs (Intel Xeon).", "search for the precursor's poses on the layer with the learned potential PET-MAD and D3(BJ), 2 runs (183 to 190 atoms): 1,005 to 1,284 s each on 16 vCPUs (AMD EPYC, Intel Xeon).", "search for the precursor's reaction in the layer with the learned potential PET-MAD and D3(BJ), 6 runs (183 to 190 atoms): 3,378 to 5,939 s each on 16 vCPUs (AMD EPYC).", "r²SCAN+rVV10 relaxation of a molecule in the DFT code, with the learned potential PET-MAD choosing the steps (6 atoms): 93 s on 8 vCPUs (AMD EPYC).", "r²SCAN+rVV10 single point of a molecule in the DFT code, with a search for lower electronic states (6 atoms): 97 s on 8 vCPUs (AMD EPYC).", "r²SCAN+rVV10 relaxation, with the learned potential PET-MAD choosing the steps, 11 runs (183 to 190 atoms): 2,081 to 4,813 s each on 32 vCPUs (AMD EPYC, Intel Xeon).", "anneals by molecular dynamics, and relaxations with a learned potential, and not DFT, 9 runs (183 to 190 atoms): 140 to 186 s each on one shared H100.", "r²SCAN+rVV10 single point, with a search for lower electronic states, 11 runs (183 to 190 atoms): 1,043 to 3,791 s each on 32 vCPUs (AMD EPYC, Intel Xeon).", "r²SCAN+rVV10 relaxation, with the learned potential PET-MAD choosing the steps, 4 runs (177 to 184 atoms): 133 to 1,400 s each on 16 vCPUs (AMD EPYC, Intel Xeon).", "a run of the DFT code that needed more memory (184 atoms): 2,030 s on 16 vCPUs (Intel Xeon).", "r²SCAN+rVV10 search for a saddle in the DFT code, with the learned potential PET-MAD choosing the steps, 6 runs (183 to 190 atoms): 2,321 to 11,338 s each on 32 vCPUs (AMD EPYC, Intel Xeon).", "rev-vdW-DF2 single point, with a search for lower electronic states, 2 runs (177 to 184 atoms): 1,533 to 4,389 s each on 16 vCPUs (AMD EPYC, Intel Xeon).", "optB88-vdW single point, with a search for lower electronic states, 2 runs (177 to 184 atoms): 1,280 to 2,559 s each on 16 vCPUs (AMD EPYC, Intel Xeon).", "rev-vdW-DF2 single point of a molecule in the DFT code, with a search for lower electronic states (6 atoms): 44 s on 8 vCPUs (AMD EPYC).", "optB88-vdW single point of a molecule in the DFT code, with a search for lower electronic states (6 atoms): 38 s on 8 vCPUs (AMD EPYC).", "rev-vdW-DF2 single point, with a search for lower electronic states, 10 runs (183 to 190 atoms): 478 to 2,251 s each on 32 vCPUs (AMD EPYC, Intel Xeon).", "optB88-vdW single point, with a search for lower electronic states, 10 runs (183 to 190 atoms): 418 to 1,075 s each on 32 vCPUs (AMD EPYC, Intel Xeon).", "r²SCAN+rVV10 single point, with a search for lower electronic states (177 atoms): 7,325 s on 16 vCPUs (Intel Xeon).", "search for the precursor's way in between the inhibitors with the learned potential PET-MAD and D3(BJ), 3 runs (183 to 190 atoms): 1,156 to 1,485 s each on 16 vCPUs (Intel Xeon).", "r²SCAN+rVV10 held relaxation, with the learned potential PET-MAD choosing the steps (183 atoms): 1,959 s on 32 vCPUs (AMD EPYC)."]}